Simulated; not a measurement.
{"formula": "CuMg2F6", "space_group": "P4_2/mnm", "property": "dielectric response", "method": {"name": "r²SCAN finite displacements for the vibrations and the Born charges, by forces and Berry phases, and HSE06 perturbation theory for the electronic permittivity, at 0 K, in its magnetic order and averaged over that order's domains", "program": "dft", "known_error": "In our tests of this method on magnetic insulators in which HSE06 gave a value, most of them with a U, the electronic permittivity was typically 5% from the measured one (12 crystals, whose mean errors reached 10%), and the static one typically 7% (15, many measured at room temperature, whose mean errors reached 21%)."}, "notes": ["Perturbation theory here doesn't take r²SCAN with spin, so the electronic permittivity is HSE06's, on the same structure.", "The indices and the reflectance, at normal incidence, hold well below the gap and above the vibrations, and the polarisability is by Clausius and Mossotti's relation. A single permittivity is a mean over directions, and the single index and the reflectance follow from the mean electronic permittivity. The principal indices are listed lowest first, and the birefringence is their spread.", "Tensors have x along a and y in the plane of a and b, and a Born tensor is that of the atom at its site's listed position, with a row for each direction of the field. An element's sites are numbered in the structure's order.", "The listed frequencies are harmonic, at Γ and transverse, with each degenerate set given once. Stability away from Γ wasn't calculated.", "The remaining notes are on the crystal's structure and ground state.", "r²SCAN can choose the wrong magnetic order, or give one to a crystal that really has none."], "caution": "Some of these results are doubtful; see the notes after them.", "structure": {"cell": {"a": 4.581, "c": 9.387}, "sites": [["Cu", "2a", 0, 0, 0], ["Mg", "4e", 0, 0, 0.3317], ["F", "4f", 0.2982, 0.2982, 0], ["F", "8j", 0.2996, 0.2996, 0.3282]], "relaxed_in": "r²SCAN", "starting_structure": "a calculated one from the Alexandria database"}, "values": {"static_permittivity": 5.6, "electronic_permittivity": 2.1, "ionic_permittivity": 3.5, "refractive_index": 1.45, "principal_refractive_indices": [1.445, 1.445, 1.454], "birefringence": 0.009, "reflectance_below_the_gap": 0.034, "electronic_polarisability_Å3_per_formula_unit": 6.3, "static_permittivity_tensor": [[5.82, 0, 0], [0, 5.82, 0], [0, 0, 5.16]], "electronic_permittivity_tensor": [[2.09, 0, 0], [0, 2.09, 0], [0, 0, 2.11]], "born_charges_e": [{"site": "Cu", "mean": 2.12, "tensor": [[2.1, 0.21, 0], [0.21, 2.1, 0], [0, 0, 2.15]]}, {"site": "Mg", "mean": 2.08, "tensor": [[2.06, 0.04, 0], [0.04, 2.06, 0], [0, 0, 2.13]]}, {"site": "F1", "mean": -1.05, "tensor": [[-1.12, -0.44, 0], [-0.44, -1.12, 0], [0, 0, -0.91]]}, {"site": "F2", "mean": -1.05, "tensor": [[-0.99, -0.25, -0.09], [-0.25, -0.99, -0.09], [-0.07, -0.07, -1.15]]}], "infrared_active_frequencies_cm-1": [116, 200, 207, 253, 283, 328, 355, 373, 380, 408, 491, 511], "permittivity_that_each_adds": [0.02, 0.02, 1.04, 0.54, 0.12, 0.02, 0.0, 0.88, 0.0, 0.33, 0.53, 0.01], "other_optical_frequencies_cm-1": [78, 78, 142, 170, 172, 184, 212, 242, 242, 253, 259, 287, 300, 346, 350, 390, 394, 414, 426, 427, 480, 495, 499, 523, 560], "highest_polar_longitudinal_frequency_cm-1": 620}, "ground_state": {"method": "r²SCAN", "program": "dft", "energy_above_hull_meV_per_atom": 25, "magnetic_order": "antiferromagnetic"}, "notes_on_the_results": {"notes": ["Of the 3.50 that the ions add to the mean permittivity, 1.04 comes from the vibration at 207 cm⁻¹ (kinetic energy 64% F and 34% Cu), 0.88 from that at 373 cm⁻¹ (61% Mg and 39% F) and 0.54 from that at 253 cm⁻¹ (56% F and 34% Mg). The polar vibrations' mean frequency, weighted by what each adds and taken over inverse squares, is 278 cm⁻¹.", "The lowest optical vibration's kinetic energy is 78% F and 22% Mg, and the highest one's 56% Mg and 44% F.", "Where the gap without exact exchange is narrow or closed, as it is here, HSE06's electronic permittivity can be far off.", "The structure's symmetry forbids piezoelectricity.", "For comparison, the crystal was relaxed again and calculated wholly in PBEsol, with a U of 7 eV on Cu. Its volume there is 0.9% larger. Its gap on the k-mesh is then 3.27 eV. That gives a mean electronic permittivity of 2.28 and a static one of 5.99, with the lowest vibration at 52 cm⁻¹. That relaxation, and any run in PBEsol with phonons or Berry phases, count in this record's times, but not in its values.", "The remaining notes are on the crystal's structure and ground state.", "Learned potentials relaxed some other structures of this formula and put them higher, and DFT didn't calculate them, so one may still be lower.", "Without a U, the gap in r²SCAN of a compound with moments on an open d shell can be several times too narrow."]}, "run_times": {"this_property": ["r²SCAN finite-difference Γ-point phonons with their ground state (36 atoms, 72 k-points, spin-polarised): 15 min on 16 vCPUs (AMD EPYC).", "r²SCAN single point with Berry-phase polarisation, 31 runs (36 atoms, 128 k-points, spin-polarised): 37 s to 2.4 min each on 16 vCPUs, summing to 42 min.", "HSE06 single point (36 atoms, 24 k-points, spin-polarised): 79 s on 16 vCPUs (AMD EPYC).", "HSE06 DFPT permittivity and Born charges with their ground state (36 atoms, 24 k-points, further k-points of its own for the field's response, spin-polarised): 6.5 min on 32 vCPUs (AMD EPYC).", "PBEsol+U single point, 2 runs (36 atoms, 24 k-points, spin-polarised): 29 to 34 s each on 4 vCPUs (AMD EPYC).", "PBEsol+U single point (36 atoms, 108 k-points, spin-polarised): 30 s on 16 vCPUs (AMD EPYC).", "PBEsol+U search for the lowest filling of the orbitals (36 atoms, 8 k-points, spin-polarised, light settings): 2.0 min on 4 vCPUs (AMD EPYC).", "PBEsol+U relaxation (36 atoms, 24 k-points, spin-polarised, 5 steps): 16 s on 16 vCPUs (AMD EPYC).", "PBEsol+U single point with band energies, 2 runs (36 atoms, 108 k-points, spin-polarised): 41 s (bands at 29 k-points) and 51 s (bands at 53 k-points) on 16 vCPUs.", "PBEsol+U DFPT Γ-point phonons, permittivity and Born charges with their ground state (36 atoms, 24 k-points, further k-points of its own for the field's response, spin-polarised): 3.9 min on 16 vCPUs (AMD EPYC).", "Together these used 21 vCPU-hours."]}}